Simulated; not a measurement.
{"formula": "RhOF", "space_group": "Pmmn", "property": "refractive index and optical absorption", "method": {"name": "r²SCAN+rVV10 by independent particles, moved to HSE06's gap, without excitons, local fields, phonons or spin–orbit coupling", "program": "dft"}, "notes": ["The onsets share the error of HSE06's gap. In our tests on 13 compounds of Ru, Rh or Os without moments, to which it gave under 2.3 eV, HSE06's gap was always wider than the measured one, by 0.35 eV on average."], "caution": "Some of these results are doubtful; see the notes after them.", "structure": {"origin_choice": 2, "cell": {"a": 3.087, "b": 4.016, "c": 5.502}, "sites": [["Rh", "2a", 0.25, 0.25, 0.157], ["O", "2b", 0.25, 0.75, 0.0806], ["F", "2b", 0.25, 0.75, 0.6058]], "relaxed_in": "r²SCAN+rVV10", "starting_structure": "a calculated one from the Open Quantum Materials Database"}, "values": {"refractive_index_at_long_wavelengths": 2.74, "electronic_permittivity": 7.53, "refractive_index_at_589_nm": 3.99, "refractive_index_at_589_nm_by_polarisation": {"along a": 2.58, "along b": 6.03, "along c": 2.19}, "birefringence_at_long_wavelengths": 1.381, "birefringence_at_589_nm": 3.848, "abbe_number": null, "onset_of_direct_absorption_at_1_per_μm_eV": 2.11, "onset_above_band_gap_eV": 0.0, "onset_of_direct_absorption_at_10_per_μm_eV": 2.13, "direct_absorption_at_589_nm_per_μm": 0, "efficiency_of_an_ideal_solar_cell_0.5_μm_thick_by_direct_absorption_percent": 20.5}, "ground_state": {"method": "r²SCAN+rVV10", "program": "dft", "energy_above_hull_meV_per_atom": 65, "magnetic_order": "none"}, "notes_on_the_results": {"notes": ["The shift to HSE06's gap, of 1.57 eV, is probably set by d or f levels. It would then be false for the other transitions, and this spectrum far from the real one.", "Every transition is moved up by 1.57 eV, which makes the least direct gap 2.11 eV, as in HSE06. That is also its band gap.", "The transition across r²SCAN+rVV10's least direct gap, at Γ, is allowed: its Kane energy 2|p|²/m is 1.27 eV, as a mean over polarisations (0.00 along a, 3.8 along b and 0.00 along c).", "Some polarisation reaches 1 per μm at 2.11 eV, and at 3.21 eV all of them do, a spread of 1.10 eV. By axis, it is first reached at 3.16 eV along a, 2.11 eV along b and 3.21 eV along c.", "Up to 9 eV, the mean ε₂, smoothed by 0.1 eV, has peaks of 8.1 at 2.4 eV, 9.5 at 3.7 eV, 6.5 at 4.8 eV and 9.0 at 7.9 eV.", "The mean index doesn't rise from 656 nm to 486, where it is 3.26 and 2.74, so it has no Abbe number.", "Sunlight (AM1.5G) offers 12.3 mA/cm² above the band gap of 2.11 eV, of which a film 500 nm thick on a mirror, with no reflection at its front, absorbs 12.3. With only the radiative loss of a perfect absorber with that gap, a film's efficiency would be 20.5%. That is as uncertain as the absorption near the edge.", "The shift exceeds the gap that it corrects, so the strength of the absorption near the edge is uncertain. Local fields would lower the index and the absorption most for light polarised perpendicular to its layers. In our tests on four layered semiconductors, that index less the one within the layers was 0.2 to 0.6 too high, so a large birefringence may be half the real one, and a small one many times too small or of the wrong sign.", "The remaining notes are on the crystal's structure and ground state.", "In our tests on compounds of Rh, Ir, Pd, Pt or Au with oxygen or a halogen, so narrow a gap in r²SCAN+rVV10 was typically 45 to 65% narrower than HSE06's, which may itself be too wide."], "on_the_method": {"known_error": "In our test on pyrite, in which so large a shift was set by d levels, this method put the edge of absorption over 1 eV too high."}}, "run_times": {"this_property": ["HSE06 single point with band energies (6 atoms, 315 k-points, bands at 11 k-points): 11 s on 16 vCPUs (AMD EPYC).", "r²SCAN+rVV10 single point with independent-particle optics (6 atoms, 450 k-points, 225-point k-mesh for the optics, 57 bands, k·p interpolation between the k-points): 41 s on 4 vCPUs (AMD EPYC).", "r²SCAN+rVV10 single point with independent-particle optics (6 atoms, 450 k-points, 1 k-point for the optics, 19 empty bands): 13 s on 4 vCPUs (AMD EPYC).", "Together these used 6.5 vCPU-minutes."]}}